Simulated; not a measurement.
{"formula": "Gd", "space_group": "Cmme", "property": "plasma frequency and Fermi velocity", "method": {"name": "r²SCAN", "program": "The DFT code and BoltzTraP2 26.3.1", "known_error": "In our tests on 28 metals, its plasma frequencies missed the measured ones by 13% in the median and were mostly too high, most of all in the magnets Fe and FeSn, at 1.7 and 2.6 times the measured."}, "notes": ["BoltzTraP2 interpolated the bands from 1813 irreducible k-points. The sums over the Fermi surface are at 300 K, without spin–orbit coupling. The plasma frequency is Drude's, unscreened. All electrons are taken to have one mean free path λ, which isn't calculated. Correlations that make electrons heavier are left out.", "These are the figures of the magnetic order that is given, and can change much with that order.", "The remaining notes are on the crystal's structure and ground state.", "r²SCAN can choose the wrong magnetic order in a metal."], "structure": {"cell": {"a": 3.778, "b": 6.05, "c": 5.962}, "sites": [["Gd", "4g", 0, 0.25, 0.2442]], "relaxed_in": "r²SCAN", "starting_structure": "a calculated one from the Materials Project"}, "values": {"plasma_frequency_eV": 2.46, "rms_fermi_velocity_1e5_m_per_s": 3.51, "resistivity_times_mean_free_path_1e-16_ohm_m2": 30.5, "lowest_plasma_frequency_eV": 1.7, "highest_plasma_frequency_eV": 3.07, "resistivity_times_mean_free_path_along_best_axis_1e-16_ohm_m2": 20.9, "resistivity_times_mean_free_path_along_worst_axis_1e-16_ohm_m2": 59.5}, "ground_state": {"method": "r²SCAN", "program": "dft", "energy_above_hull_meV_per_atom": 96, "magnetic_order": "antiferromagnetic"}, "notes_on_the_results": {"notes": ["The plasma frequency is 3.07 eV along a, 2.40 along b and 1.70 along c, with a root mean square of 2.46. On their own k-mesh, these sums have 0.64 states per eV and atom at the Fermi level.", "The resistivity times λ is 20.9 × 10⁻¹⁶ Ω m² along a, 29.7 along b and 59.5 along c, with a harmonic mean of 30.5.", "The remaining notes are on the crystal's structure and ground state.", "The crystal's relaxation began in space group Im-3m with 1 atom in the primitive cell, and didn't keep that symmetry.", "Another structure of this formula, a measured one (COD 9010991) in space group P6_3/mmc, lies 96 meV per atom below the crystal."]}, "run_times": {"this_property": ["r²SCAN single point with band energies, 8 runs (4 atoms, 1,536 k-points, spin-polarised): from 16 s (bands at 273 k-points) to 54 s (bands at 906 k-points) on 16 vCPUs, summing to 4.5 min.", "BoltzTraP2, band interpolation and Boltzmann transport, 4 runs (4 atoms, 10 bands): from 6 s (116 irreducible k-points) to 24 s (1,813 irreducible k-points) on 4 vCPUs (AMD EPYC), summing to 43 s.", "Together these used 75 vCPU-minutes."]}}